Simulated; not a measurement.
{"formula": "Ta4C3", "space_group": "R3m", "property": "Bader charges", "method": {"name": "r²SCAN, with Bader's analysis of the density", "program": "our DFT code", "known_error": "In our tests on over 100 crystals, our DFT code's and VASP's mean charges of an element differed by 0.01 e in the median, and by about 0.3 e at most, in perchlorates, where our DFT code's match a calculation with all the electrons."}, "notes": ["Sites are numbered by element in the order of the structure's list, and are given only where an element's atoms differ by 0.05 e or more.", "A Bader charge is not an oxidation state: in a salt it's usually smaller, and in an alloy it also counts how the atoms share the space.", "Our own script averages the atoms' charges, and gives any maximum of the density on a bond between two like atoms of a non-metal or metalloid to those atoms.", "Electrons between the atoms, as in an electride, count as an atom's unless the density has a maximum there.", "The values leave out spin–orbit coupling."], "caution": "The crystal's structure or ground state is in some doubt; see the notes after the results.", "structure": {"cell": {"a": 3.119, "c": 30.643}, "sites": [["Ta", "3a", 0, 0, 0], ["Ta", "3a", 0, 0, 0.1637], ["Ta", "3a", 0, 0, 0.4147], ["Ta", "3a", 0, 0, 0.5847], ["C", "3a", 0, 0, 0.2926], ["C", "3a", 0, 0, 0.786], ["C", "3a", 0, 0, 0.875]], "relaxed_in": "r²SCAN", "starting_structure": "a calculated one from the Materials Project"}, "values": {"mean_charges_e": {"Ta": 1.48, "C": -1.97}, "charges_of_unlike_sites_e": {"Ta1": 0.93, "Ta2": 1.79, "Ta3": 1.15, "Ta4": 2.05, "C1": -2.01, "C2": -1.98, "C3": -1.93}, "mean_basin_volumes_Å3": {"Ta": 13.1, "C": 11.2}}, "ground_state": {"method": "r²SCAN", "program": "our DFT code", "energy_above_hull_meV_per_atom": 59, "magnetic_order": "none"}, "notes_on_the_results": {"notes": ["The remaining notes are on the crystal's structure and ground state.", "The crystal lies 59 meV per atom above another structure of this formula, one from our own calculations in space group R-3m."]}, "run_times": {"this_property": ["Our DFT code, r²SCAN single point with Bader charges (7 atoms, 1,024 k-points): 28 s on 4 vCPUs (AMD EPYC)."]}}